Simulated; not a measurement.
{"formula": "Sr2Pd6Ge", "space_group": "P-3m1", "property": "plasma frequency and Fermi velocity", "method": {"name": "r²SCAN", "program": "The DFT code and BoltzTraP2 26.3.1", "known_error": "In our tests on 28 metals, its plasma frequencies missed the measured ones by 13% in the median and were mostly too high, most of all in the magnets Fe and FeSn, at 1.7 and 2.6 times the measured."}, "notes": ["BoltzTraP2 interpolated the bands from 165 irreducible k-points. The sums over the Fermi surface are at 300 K, without spin–orbit coupling. The plasma frequency is Drude's, unscreened. All electrons are taken to have one mean free path λ, which isn't calculated. Correlations that make electrons heavier are left out."], "values": {"plasma_frequency_eV": 4.22, "rms_fermi_velocity_1e5_m_per_s": 6.74, "resistivity_times_mean_free_path_1e-16_ohm_m2": 19.7, "lowest_plasma_frequency_eV": 3.41, "highest_plasma_frequency_eV": 5.5, "resistivity_times_mean_free_path_along_best_axis_1e-16_ohm_m2": 13.1, "resistivity_times_mean_free_path_along_worst_axis_1e-16_ohm_m2": 26.3}, "structure": {"cell": {"a": 5.805, "c": 5.864}, "sites": [["Sr", "2d", "1/3", "2/3", 0.1748], ["Pd", "6i", 0.1698, 0.8302, 0.6906], ["Ge", "1a", 0, 0, 0]], "relaxed_in": "r²SCAN", "starting_structure": "a calculated one from the Alexandria database"}, "ground_state": {"method": "r²SCAN", "program": "dft", "energy_above_hull_meV_per_atom": 51, "magnetic_order": "none"}, "notes_on_the_results": {"notes": ["The plasma frequency is 3.41 eV in the ab plane and 5.50 along c, with a root mean square of 4.22. On their own k-mesh, these sums have 0.29 states per eV and atom at the Fermi level.", "The resistivity times λ is 26.3 × 10⁻¹⁶ Ω m² in the ab plane and 13.1 along c, with a harmonic mean of 19.7.", "The remaining notes are on the crystal's structure and ground state.", "The crystal lies 51 meV per atom above another structure of this formula, one built by analogy with a form of Ac₂Pd₆Ge, in space group Fm-3m."]}, "run_times": {"this_property": ["r²SCAN single point with band energies (9 atoms, 336 k-points, bands at 62 k-points): 24 s on 4 vCPUs (Intel Xeon).", "r²SCAN single point with band energies, 2 runs (9 atoms, 336 k-points): 17 s (bands at 165 k-points) and 31 s (bands at 320 k-points) on 16 vCPUs (Intel Xeon).", "BoltzTraP2, band interpolation and Boltzmann transport, 2 runs (9 atoms, 5 bands): 6 s (62 irreducible k-points) and 6 s (165 irreducible k-points) on 4 vCPUs (AMD EPYC).", "Together these used 15 vCPU-minutes."]}}